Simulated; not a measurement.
{"formula": "Y5Ge4", "space_group": "Cmce", "property": "electron–phonon coupling and superconductivity", "method": {"name": "Harmonic phonons and their coupling to the electrons by linear response in r²SCAN, without spin–orbit coupling, and then the isotropic Eliashberg equations, with an assumed μ* of 0.13, the conventional value (arXiv:cond-mat/9604124), which we take at the phonons' root mean square energy", "program": "dft", "known_error": "In our tests on 39 superconductors it gave 0.3 to 5.5 times the measured transition temperature, and typically 1.3 times, on 20 its λ was typically 1.5 times the value inferred from experiment, and a few metals that hardly superconduct, or don't, got transitions of up to 12 K."}, "notes": ["The mesh of phonons stands for a supercell 15 Å wide. The electrons' smearing of 0.4 eV, with which the phonons were calculated, can hide a weak charge-density wave. For the sums over the Fermi surface, the phonons and their coupling were interpolated onto a much denser mesh.", "Our own script gets the gap at 0 K, which is Δ and not 2Δ, from the isotropic transition by Mitrović's fit, the coherence length from that gap, and the penetration depth from λ and the plasma energy, as means over directions for a crystal without defects."], "caution": "Some of these results are doubtful; see the notes after them.", "structure": {"cell": {"a": 14.752, "b": 7.704, "c": 7.717}, "sites": [["Y", "4a", 0, 0, 0], ["Y", "16g", 0.139, 0.1712, 0.3335], ["Ge", "8d", 0.203, 0, 0], ["Ge", "8f", 0, 0.1269, 0.6278]], "relaxed_in": "r²SCAN", "starting_structure": "a measured one from the Crystallography Open Database"}, "values": {"electron_phonon_coupling_lambda": 0.52, "lambda_by_the_element_that_moves": {"Y": 0.3, "Ge": 0.22}, "three_lowest_branches_share_of_lambda_percent": 22, "most_strongly_coupled_share_of_the_zone_that_gives_half_of_lambda_percent": 42, "superconducting_temperature_K": 1.0, "superconducting_temperature_at_other_mu_star_K": {"0.10": 1.7, "0.16": 0.53}, "superconducting_temperature_anisotropic_K": 1.3, "superconducting_temperature_by_mcmillans_formula_K": 1.2, "superconducting_temperature_by_allen_and_dynes_formula_K": 1.2, "superconducting_gap_meV": 0.15, "gap_spread_percent": 100, "london_penetration_depth_nm": 110, "coherence_length_nm": 310, "sommerfeld_coefficient_with_phonon_enhancement_mJ_per_K2_per_mol_of_formula_units": 13, "states_of_both_spins_at_fermi_level_per_eV_per_atom": 0.4, "plasma_energy_eV": 2.2, "root_mean_square_fermi_speed_1e6_m_per_s": 0.34, "coupling_weighted_logarithmic_mean_phonon_energy_meV": 12, "coupling_weighted_root_mean_square_phonon_energy_meV": 14, "lambda_times_mean_square_phonon_energy_meV2": 110, "phonon_energy_below_which_half_of_lambda_lies_meV": 14, "highest_phonon_energy_meV": 24}, "ground_state": {"method": "r²SCAN", "program": "dft", "energy_above_hull_meV_per_atom": 10, "magnetic_order": "none"}, "notes_on_the_results": {"notes": ["The anisotropic transition temperature is from equations that let the gap vary over the Fermi surface, and follow the density of states away from the Fermi level. At a quarter of that temperature, the middle 90% of the states at the Fermi level have gaps of 0.05 to 0.22 meV, a spread of 100% of their mean. Those gaps fall into two groups, with about 15% of the states near 0.06 and the rest near 0.20 meV.", "The isotropic gap and coherence length may be far off in a crystal with two groups of gaps.", "With an eighth of the points on the mesh for the Fermi surface, λ comes out 1% higher, and the transition within 0.1 K. The full mesh's density of states is within 3% of the converged one. There were 2 runs, in which the phonons' mesh, the k-points and the Fermi surface's mesh stood for supercells of the following widths. At 14, 27 and 82 Å, the softest phonons depended much on their interpolation, and λ was 0.52. The run at 15, 31 and 92 Å gave this result. At q = (0.5, 0.5, 0.5) and q = (1, 0, 0.5) in the reciprocal axes of the cell that is given, where a distortion would double the primitive cell, the phonons are merely interpolated, so an instability there could be missed.", "The remaining notes are on the crystal's structure and ground state.", "The crystal's relaxation moved far from the starting structure.", "The crystal's relaxation began in space group Pnma with 36 atoms in the primitive cell, and ended within 0.03 Å of the higher symmetry of space group Cmce."]}, "run_times": {"this_property": ["r²SCAN single point (18 atoms, 3×3×3 k-mesh): 10 s on 4 vCPUs (AMD EPYC).", "r²SCAN single point (18 atoms, 200 k-points): 19 s on 16 vCPUs (AMD EPYC).", "r²SCAN relaxation (18 atoms, 90 k-points, 2 steps): 12 s on 16 vCPUs (Intel Xeon).", "r²SCAN DFPT electron–phonon coupling with its ground state, Boltzmann resistivity and Eliashberg equations, 2 runs (18 atoms): 46 min (48 k-points, 6-point q-mesh, 1,296-point fine k- and q-mesh) and 55 min (64 k-points, 8-point q-mesh, 1,728-point fine k- and q-mesh) on 60 vCPUs (Intel Xeon).", "Together these used 102 vCPU-hours."]}}